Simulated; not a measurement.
{"formula": "CaLaPdPt", "space_group": "Amm2", "property": "optical response and colour of a metal", "method": {"name": "r²SCAN", "program": "dft", "known_error": "In our tests on 21 metals, its reflectance near 633 nm missed the measured one by 4 percentage points in the median, but by 19 to 28 in copper, TiN and AuAl₂, and in an earlier test by 38 in VN."}, "notes": ["The spectrum is that of independent particles, without local fields or spin–orbit coupling. The free electrons' damping isn't calculated, but taken as 0.1 eV. The transitions between bands are smeared by 0.1 eV, and their lifetimes, which would smooth peaks and dips, are left out.", "A reflectance is a flat surface's at normal incidence, and the colour is that of its mirror reflection in daylight. They and ε are means over polarisations. The film is free-standing and has that mean ε, and the sunlight is AM1.5G. The sphere is far smaller than the wavelength, and a value for a range is a mean over photon energy.", "r²SCAN misplaces the f levels of La, so the transitions from or to them are unreliable.", "The lowest plasmon is taken as the first energy at which ε₁ rises through zero with an ε₂ under 2, or under 5 if that zero is sharp. The strongest peak of energy loss can lie far higher."], "values": {"unscreened_plasma_energy_of_free_electrons_eV": 4.01, "least_unscreened_plasma_energy_over_polarisations_eV": 3.53, "polarisation_of_plasmon_and_onset": "along a", "lowest_plasmon_eV": 6.93, "interband_onset_eV": null, "reflectance_percent": {"450 nm": 46, "550 nm": 46, "633 nm": 45, "650 nm": 45}, "permittivity_at_633_nm": {"ε1": 2.6, "ε2": 13}, "interband_ε2": {"0.5 eV": 40, "0.75 eV": 21, "1 eV": 12, "1.25 eV": 17, "1.5 eV": 19, "2 eV": 13, "3 eV": 13, "5 eV": 6.9}, "colour_CIELAB": {"L*": 73, "a*": -1, "b*": 0, "C*": 1}, "sunlight_absorbed_by_an_opaque_piece_percent": 49, "daylight_through_a_10_nm_film_percent": 32, "width_of_hyperbolic_range_eV": 0.0, "absorption_of_a_small_sphere_in_water_um2_per_um3": {"400 to 700 nm": 17, "700 to 1350 nm": 7.7}, "mean_interband_ε2_from_800_to_2500_nm": 20}, "structure": {"cell": {"a": 4.526, "b": 3.955, "c": 10.788}, "sites": [["Ca", "2a", 0, 0, 0], ["La", "2b", 0.5, 0, 0.277], ["Pd", "2a", 0, 0, 0.7179], ["Pt", "2b", 0.5, 0, 0.5542]], "relaxed_in": "r²SCAN", "starting_structure": "a calculated one from the Alexandria database"}, "ground_state": {"method": "r²SCAN", "program": "dft", "energy_above_hull_meV_per_atom": 6, "magnetic_order": "none"}, "notes_on_the_results": {"notes": ["The free electrons' plasma energy is 4.01 eV (4.2 along a, 4.2 along b and 3.5 along c). The plasmon is given for light polarised along a, where the crystal conducts best. That polarisation's ε₁ first rises through zero at 1.07 eV, but with an ε₂ of 15 that is too damped to count as a plasmon. The lowest zero that is sharp, or has little loss, is the plasmon at 6.93 eV. By axis, the lowest plasmons are: 6.93 eV (a zero at 1.07 eV is too damped) along a, none under 8 eV (a zero at 1.20 eV is too damped) along b and none under 8 eV (a zero at 0.80 eV is too damped) along c.", "Up to 8 eV, the mean ε₂ of the transitions between bands has local peaks of 42 at 0.4 eV and 21 at 1.4 eV. For light polarised along a, the ε₂ of the transitions between bands is already over 1 at 0.3 eV, the lowest energy that is looked at, so no onset is given. A clear window, in which it stays under 1 just above the plasmon, is looked for only where the plasmon lies under 5 eV.", "At 633 nm, by axis, ε is −5.0 + 17i along a, 5.8 + 11i along b and 6.9 + 12i along c. Depending on the polarisation, it reflects 57% along a, 37% along b and 40% along c, a contrast of 20 points.", "Between 0.5 and 5 eV, a small sphere of it in water absorbs with its most prominent peak at 1.14 eV, where its cross-section for each volume is 8.5 μm² per μm³ and ε is −3.9 + 7.7i for the polarisation that absorbs most. By 5 eV that cross-section has risen further, to 73. The sphere's plasmon needs ε₁ near −3.5 and a small ε₂.", "From 1.40 eV to 3.81 eV, ε₁ is negative for one polarisation and positive for another, and that is the widest of several such stretches. But to count as hyperbolic it has to be larger in size than ε₂ in both, and no such range is 0.05 eV wide. Within that stretch it comes nearest at 2.04 eV, where ε is −4.7 + 15i along a, 6.7 + 12i along b and 7.8 + 12i along c."]}, "run_times": {"this_property": ["r²SCAN single point with independent-particle optics (4 atoms, 576 k-points, 85 bands, k·p interpolation between the k-points): 98 s on 4 vCPUs (AMD EPYC)."]}}